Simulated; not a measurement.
{"formula": "Hf2Ni7", "space_group": "C2/m", "property": "orbital make-up of the electronic states", "method": {"name": "r²SCAN, with Löwdin's projections of the states", "program": "our DFT code", "known_error": "In our tests on 61 crystals, our DFT code and VASP agreed within 0.05 eV on a centre and 1 point on a share nine times in ten, but another choice of orbitals often changes a share by 10 to 60% of itself, and typically moves a centre by 0.1 eV, or by 0.3 for an early metal's d and 0.7 for a metal's p."}, "notes": ["Our DFT code projects the states on free atoms' orbitals, made orthogonal by Löwdin's method, and our own script averages over energy, so counts and shares are approximate.", "A shell's centre is the mean energy of the middle 80% of its filled states, over all its element's atoms, and its marks are the means around their 10% and 90% points. Its count includes its share of the bonds, so a formally empty shell has one too.", "Energies are from the Fermi level, and states are counted down to −12 eV, or −17 for Hf 5d. A shell may have gaps between its marks, so its centre is a mean and needn't be a level. Weight in a distant band can pull a mark far out, and the centre too.", "Densities of states are of both spins, and are converged to about 5%, except beside narrow peaks and in dips. Those at the Fermi level are averaged over about 0.1 eV, so beside a steep edge they take in its tail.", "The rest of the states lies in shells that aren't named, such as most elements' outer s, or in no orbital, as between the atoms. Most metals' empty p shells aren't projected on, so their neighbours' counts and shares take in part of that weight.", "These states are calculated without spin–orbit coupling, which would split Hf 5d."], "structure": {"cell": {"a": 4.617, "b": 8.125, "c": 6.21, "beta": 106.15}, "sites": [["Hf", "4i", 0.393, 0, 0.7285], ["Ni", "2a", 0, 0, 0], ["Ni", "4e", 0.25, 0.25, 0], ["Ni", "8j", 0.1286, 0.165, 0.3444]], "relaxed_in": "r²SCAN", "starting_structure": "a calculated one from the Materials Project"}, "values": {"filled_shells": {"Hf 5d": {"electrons_per_atom": 3.2, "centre_eV": -2.88, "lower_mark_eV": -5.0, "upper_mark_eV": -0.7}, "Ni 3d": {"electrons_per_atom": 8.8, "centre_eV": -2.03, "lower_mark_eV": -3.8, "upper_mark_eV": -0.6}}, "states_at_the_fermi_level_per_eV_per_atom": 0.79, "mean_states_per_eV_per_atom_in_ranges_from_the_fermi_level": {"−1.5 to 0 eV": 1.98, "−0.3 to 0 eV": 0.97, "0 to 0.3 eV": 0.68, "0 to 1.5 eV": 0.58}, "shares_at_the_fermi_level_percent": {"Ni 3d": 72, "Hf 5d": 16, "the rest": 12}, "states_at_the_fermi_level_per_eV_per_atom_of_its_element": {"Hf 5d": 0.57, "Ni 3d": 0.72}}, "ground_state": {"method": "r²SCAN", "program": "our DFT code", "energy_above_hull_meV_per_atom": 16, "magnetic_order": "none"}, "notes_on_the_results": {"notes": ["Within 1.5 eV of the Fermi level the density of states, per eV and atom and averaged over about 0.1 eV, is highest (2.79) at −0.95 eV. It stays above half of that from −1.63 to −0.33 eV, which reaches beyond those 1.5 eV. Within 1.5 eV of the Fermi level it is lowest (0.47) at the upper end of that range."]}, "run_times": {"this_property": ["Our DFT code, r²SCAN single point with density of states (9 atoms, 486 k-points, 3,179-point k-mesh for the density of states): 58 s on 16 vCPUs (AMD EPYC)."]}}